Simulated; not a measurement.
{"formula": "C14H13BN6ORuS", "space_group": "P-1", "property": "effective masses", "method": {"name": "r²SCAN+rVV10 without spin–orbit coupling or phonons, as the bare bands' conductivity masses, averaged over each edge's carriers at 300 K", "program": "The DFT code and BoltzTraP2 26.3.1"}, "notes": ["A carrier's mass is the harmonic mean over directions.", "The distance to the next band is the least at one k-point, among the states within 0.1 eV of the edge.", "A density-of-states mass gives the effective density of states at 300 K, and can lie under the conductivity mass where a band isn't parabolic.", "Values are capped at 50 mₑ. A heavier mass is only rough, and the interpolation's noise can make it far too light.", "Coordinates of k are in the reciprocal axes of the conventional cell.", "The remaining notes are on the crystal's structure and ground state.", "In a crystal of molecules, the gap in r²SCAN+rVV10 was typically 35 to 45% narrower than by G₀W₀ in our tests."], "caution": "Some of these results are doubtful; see the notes after them.", "structure": {"cell": {"a": 8.823, "b": 9.555, "c": 10.069, "alpha": 74.07, "beta": 77.86, "gamma": 78.75}, "sites": [["Ru", "2i", 0.1658, 0.3078, 0.0909], ["B", "2i", 0.3675, 0.1031, 0.3216], ["C", "2i", 0.0212, 0.0165, 0.2384], ["C", "2i", 0.0502, 0.8879, 0.3423], ["C", "2i", 0.0683, 0.6278, 0.8531], ["C", "2i", 0.1382, 0.2667, 0.9321], ["C", "2i", 0.154, 0.656, 0.7209], ["C", "2i", 0.1609, 0.4671, 0.3361], ["C", "2i", 0.1842, 0.9024, 0.3853], ["C", "2i", 0.2173, 0.4357, 0.4625], ["C", "2i", 0.3032, 0.2964, 0.474], ["C", "2i", 0.3205, 0.6161, 0.7117], ["C", "2i", 0.3405, 0.8802, 1.0046], ["C", "2i", 0.3674, 0.5553, 0.8376], ["C", "2i", 0.3799, 0.9274, 0.8608], ["C", "2i", 0.4754, 0.7904, 0.0471], ["O", "2i", 0.1253, 0.2415, 0.829], ["N", "2i", 0.1309, 0.1018, 0.2203], ["N", "2i", 0.2096, 0.3541, 0.276], ["N", "2i", 0.2305, 0.0312, 0.3108], ["N", "2i", 0.2976, 0.2499, 0.3608], ["N", "2i", 0.4119, 0.2173, 0.0636], ["N", "2i", 0.4716, 0.1325, 0.1776], ["H", "2i", 0.017, 0.2021, 0.62], ["H", "2i", 0.0705, 0.9475, 0.8245], ["H", "2i", 0.0875, 0.5632, 0.2864], ["H", "2i", 0.0973, 0.7082, 0.6306], ["H", "2i", 0.1963, 0.5025, 0.5367], ["H", "2i", 0.2499, 0.8322, 0.4637], ["H", "2i", 0.2304, 0.9058, 0.0695], ["H", "2i", 0.3145, 0.9997, 0.783], ["H", "2i", 0.3667, 0.2269, 0.5546], ["H", "2i", 0.4028, 0.6332, 0.6143], ["H", "2i", 0.4402, 0.0236, 0.4086], ["H", "2i", 0.4845, 0.5193, 0.8615], ["H", "2i", 0.497, 0.7314, 0.1508], ["S", "2i", 0.2041, 0.5513, 0.9692]], "relaxed_in": "r²SCAN+rVV10", "starting_structure": "a measured one from the Crystallography Open Database"}, "values": {"electron_mass_mₑ": 22, "electron_masses_by_direction_mₑ": {"at 7° from the normal to the bc plane": 12, "at 7° from c": 28, "at 5° from the normal to the ac plane": "over 50"}, "electron_density_of_states_mass_mₑ": 10, "effective_density_of_conduction_states_at_300_K_per_cm3": 8.4e+20, "conduction_bottom_at": "near k = (0.4, 0.4, 0.67)", "distance_to_the_next_conduction_band_eV": 0.06, "hole_mass_mₑ": 43, "hole_masses_by_direction_mₑ": {"at 18° from [1−10]": 23, "at 6° from [11−1]": "over 50", "at 11° from [011]": "over 50"}, "hole_density_of_states_mass_mₑ": 11, "effective_density_of_valence_states_at_300_K_per_cm3": 9.2e+20, "valence_top_at": "Γ", "distance_to_the_next_valence_band_eV": 0.2}, "ground_state": {"method": "r²SCAN+rVV10", "program": "dft", "energy_above_hull_meV_per_atom": 294, "magnetic_order": "none"}, "notes_on_the_results": {"notes": ["Electrons, whose edge lies at a point near k = (0.4, 0.4, 0.67): 11.9 mₑ at 7° from the normal to the bc plane, 27.9 at 7° from c and 50 at 5° from the normal to the ac plane, with a harmonic mean of 21.5. Their density-of-states mass, with all bands and valleys, is 10.4 mₑ. At the edge's own wavevector, the next band lies 0.13 eV higher. Among the states within 0.1 eV of the edge, that vertical distance falls to about 0.06 eV.", "Holes, whose edge lies at Γ: 23.1 mₑ at 18° from [1−10], 61 at 6° from [11−1] and 100 at 11° from [011], with a harmonic mean of 43.0. Their density-of-states mass, with all bands and valleys, is 11.1 mₑ. At the edge's own wavevector, the next band lies 0.27 eV lower. Among the states within 0.1 eV of the edge, that vertical distance falls to about 0.20 eV.", "HSE06 puts the conduction bottom at zone-boundary point k = (0.5, 0.5, 0), so the electrons' masses may differ from these."], "on_the_method": {"known_error": "We have no test on crystals of molecules or on bands as narrow as its electrons' and holes', whose masses depend strongly on the functional, and whose real carriers often hop as small polarons."}}, "run_times": {"this_property": ["r²SCAN+rVV10 single point with band energies, 5 runs (74 atoms, 12 k-points): from 13 s (bands at 1 k-point) to 6.2 min (bands at 320 k-points) on 16 vCPUs (Intel Xeon), summing to 12 min.", "BoltzTraP2, band interpolation and Boltzmann transport (74 atoms, 4 bands, 169 irreducible k-points): 3 s on 4 vCPUs (AMD EPYC).", "Together these used 3.2 vCPU-hours."]}}